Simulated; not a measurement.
{"formula": "Ca3In2As4", "space_group": "Pnnm", "property": "dielectric response", "method": {"name": "r²SCAN perturbation theory for the field, and r²SCAN+rVV10 finite displacements for the vibrations, at 0 K", "program": "dft", "known_error": "In our tests against measurements, in r²SCAN, electronic permittivities of main-group and closed-shell compounds were typically 4% too high (65 crystals), and static ones under 20 were 4% off (85, mostly measured at room temperature)."}, "notes": ["In our tests on crystals that have gaps under 1.5 eV and no Pb or Bi, the electronic permittivity was up to 40% off.", "The indices and the reflectance, at normal incidence, hold well below the gap and above the vibrations, and the polarisability is by Clausius and Mossotti's relation. A single permittivity is a mean over directions, and the single index and the reflectance follow from the mean electronic permittivity. The principal indices are listed lowest first, and the birefringence is their spread.", "Tensors have x along a and y in the plane of a and b, and a Born tensor is that of the atom at its site's listed position, with a row for each direction of the field. An element's sites are numbered in the structure's order.", "The listed frequencies are harmonic, at Γ and transverse, with each degenerate set given once. Stability away from Γ wasn't calculated."], "caution": "Some of these results are doubtful; see the notes after them.", "structure": {"cell": {"a": 6.606, "b": 16.095, "c": 4.314}, "sites": [["Ca", "2a", 0, 0, 0], ["Ca", "4g", 0.2779, 0.1954, 0], ["In", "4g", 0.14, 0.4117, 0], ["As", "4g", 0.2289, 0.827, 0], ["As", "4g", 0.2576, 0.5708, 0]], "relaxed_in": "r²SCAN+rVV10", "starting_structure": "a calculated one from the Materials Project"}, "values": {"static_permittivity": 19.3, "electronic_permittivity": 10.4, "ionic_permittivity": 8.93, "refractive_index": 3.22, "principal_refractive_indices": [3.177, 3.214, 3.263], "birefringence": 0.086, "reflectance_below_the_gap": 0.277, "electronic_polarisability_Å3_per_formula_unit": 41.5, "static_permittivity_tensor": [[23.4, 0, 0], [0, 18.3, 0], [0, 0, 16.1]], "electronic_permittivity_tensor": [[10.1, 0, 0], [0, 10.6, 0], [0, 0, 10.3]], "born_charges_e": [{"site": "Ca1", "mean": 2.16, "tensor": [[2.56, 0.07, 0], [-0.18, 1.66, 0], [0, 0, 2.25]]}, {"site": "Ca2", "mean": 2.54, "tensor": [[2.04, -0.42, 0], [0.07, 3.13, 0], [0, 0, 2.44]]}, {"site": "In", "mean": 2.46, "tensor": [[2.4, -0.2, 0], [-0.42, 2.26, 0], [0, 0, 2.72]]}, {"site": "As1", "mean": -3.22, "tensor": [[-2.66, -0.18, 0], [-0.06, -3.31, 0], [0, 0, -3.68]]}, {"site": "As2", "mean": -2.86, "tensor": [[-3.07, 0.07, 0], [0.34, -2.91, 0], [0, 0, -2.61]]}], "infrared_active_frequencies_cm-1": [36, 72, 84, 97, 100, 103, 112, 128, 144, 148, 156, 167, 178, 184, 192, 199, 201, 206, 225, 226, 246, 248], "permittivity_that_each_adds": [0.0, 0.36, 1.97, 0.22, 0.64, 0.06, 0.05, 0.13, 0.29, 0.86, 0.0, 0.1, 0.53, 0.02, 1.22, 0.81, 0.28, 0.55, 0.02, 0.65, 0.0, 0.16], "other_optical_frequencies_cm-1": [56, 57, 66, 68, 74, 83, 90, 92, 95, 102, 109, 111, 112, 123, 149, 165, 168, 171, 174, 181, 190, 194, 194, 196, 201, 212, 219, 226, 247], "highest_polar_longitudinal_frequency_cm-1": 260}, "ground_state": {"method": "r²SCAN+rVV10", "program": "dft", "energy_above_hull_meV_per_atom": 0, "magnetic_order": "none"}, "notes_on_the_results": {"notes": ["The least direct gap is only 0.66 eV in r²SCAN, whose gaps are usually too narrow, so the electronic permittivity and the figures that follow from it may be too large. In our tests r²SCAN's ε∞ was 7% above measurement in GaAs, but 29% in Cu₂O, whose band edge has d states.", "Of the 8.93 that the ions add to the mean permittivity, 1.97 comes from the vibration at 84 cm⁻¹ (kinetic energy 56% Ca, 27% In and 17% As), 1.22 from that at 192 cm⁻¹ (53% As, 32% Ca and 15% In) and 0.86 from that at 148 cm⁻¹ (75% Ca and 21% As). The lowest vibration that adds 0.1 or more is at 72 cm⁻¹ (34% In, 34% Ca and 32% As), and adds 0.36. The polar vibrations' mean frequency, weighted by what each adds and taken over inverse squares, is 120 cm⁻¹.", "The lowest optical vibration's kinetic energy is 48% As and 44% In, and the highest one's 53% Ca, 36% As and 10% In.", "The structure's symmetry forbids piezoelectricity.", "The remaining notes are on the crystal's structure and ground state.", "Learned potentials relaxed some other structures of this formula and put them higher, and DFT didn't calculate them, so one may still be lower.", "At its size, the gap in r²SCAN+rVV10 is typically 20 to 40% too narrow, by our tests, and can be under half the real one."]}, "run_times": {"this_property": ["r²SCAN+rVV10 finite-difference Γ-point phonons with their ground state (18 atoms, 84 k-points): 4.2 min on 16 vCPUs (AMD EPYC).", "r²SCAN DFPT permittivity and Born charges with their ground state (18 atoms, 84 k-points, further k-points of its own for the field's response): 2.5 min on 16 vCPUs (AMD EPYC).", "Together these used 1.8 vCPU-hours."]}}